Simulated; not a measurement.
{"formula": "BaZnCr2O8", "space_group": "R-3", "property": "Seebeck coefficient against doping and temperature", "of": {"carriers": "holes"}, "method": {"name": "Boltzmann equation at a constant relaxation time, on HSE06's bands with spin–orbit coupling, as our own script fitted them to its levels and r²SCAN's", "program": "The DFT code and BoltzTraP2 26.3.1", "known_error": "In our only tests with gaps over 1 eV in r²SCAN, on three oxides and TiCoSb, whose gaps reach 2.2 eV, it fell short of all 14 measured coefficients, typically by a third."}, "notes": ["BoltzTraP2 interpolated the bands from 160 k-points that symmetry leaves distinct, and misses further points near the edges by about 1 meV.", "Each mass is that of one parabolic band with as many holes and the same conductivity or Seebeck coefficient.", "The values without an axis are for grains of all orientations side by side.", "While one sign of carrier conducts, the coefficient depends on how the relaxation time changes with energy, and not on its length. The second set of values has scattering in proportion to the density of states, which in doped crystals missed measurements by more, nearly always falling short, and sometimes had the wrong sign.", "Doping only moves the Fermi level in the static crystal's bands, which is crude at 10²¹ per cm³. Phonon drag and polarons are left out, and whether the crystal can be so doped or so heated isn't calculated.", "The remaining notes are on the crystal's structure and ground state.", "In a chromate or an alkali metal's vanadate, the gap in r²SCAN can be too wide, as four were by 15 to 23% in our tests."], "caution": "Some of these results are doubtful; see the notes after them.", "values": {"net_doping_per_cm3": [1e+18, 1e+19, 1e+20, 1e+21], "seebeck_coefficient_microvolt_per_K": {"300 K": [782, 584, 386, 187], "600 K": [828, 629, 431, 231], "900 K": [852, 654, 455, 256]}, "seebeck_coefficient_with_scattering_by_density_of_states_microvolt_per_K": {"300 K": [776, 578, 381, 194], "600 K": [822, 624, 425, 225], "900 K": [841, 643, 444, 243]}, "seebeck_coefficient_by_axis_microvolt_per_K": {"a": {"300 K": [784, 586, 387, 189], "600 K": [827, 629, 430, 230], "900 K": [849, 650, 452, 252]}, "c": {"300 K": [729, 531, 333, 141], "600 K": [855, 657, 460, 274], "900 K": [934, 736, 538, 345]}}, "conductivity_over_relaxation_time_1e18_per_ohm_m_s": {"300 K": [0.0072, 0.072, 0.72, 6.8], "600 K": [0.0058, 0.058, 0.57, 5.5], "900 K": [0.0046, 0.046, 0.46, 4.4]}, "conductivity_over_relaxation_time_by_axis_1e18_per_ohm_m_s": {"a": {"300 K": [0.01, 0.1, 1.0, 9.9], "600 K": [0.0084, 0.084, 0.84, 8.1], "900 K": [0.0067, 0.067, 0.67, 6.4]}, "c": {"300 K": [0.00073, 0.0073, 0.071, 0.55], "600 K": [0.0005, 0.005, 0.05, 0.47], "900 K": [0.00053, 0.0053, 0.053, 0.53]}}, "fermi_level_below_the_valence_band_top_eV": {"300 K": [-0.18, -0.12, -0.06, 0.01], "600 K": [-0.41, -0.29, -0.17, -0.04], "900 K": [-0.65, -0.47, -0.29, -0.1]}, "conductivity_mass_in_electron_masses": {"300 K": [3.9, 3.9, 3.9, 4.1], "600 K": [4.9, 4.9, 4.9, 5.1], "900 K": [6.1, 6.1, 6.1, 6.3]}, "seebeck_mass_in_electron_masses": {"300 K": [9.4, 9.4, 9.3, 8.6], "600 K": [6.7, 6.7, 6.6, 6.3], "900 K": [5.4, 5.4, 5.3, 5.1]}, "highest_power_factor_over_relaxation_time_1e10_W_per_m_K2_s": {"300 K": 24, "600 K": 30, "900 K": 29}, "doping_at_that_power_factor_per_cm3": {"300 K": 1e+21, "600 K": 1e+21, "900 K": 1e+21}, "seebeck_coefficient_at_that_power_factor_microvolt_per_K": {"300 K": 187, "600 K": 231, "900 K": 256}, "gap_of_these_bands_eV": 4.1}, "structure": {"cell": {"a": 5.033, "c": 21.864}, "sites": [["Ba", "3a", 0, 0, 0], ["Zn", "3b", 0, 0, 0.5], ["Cr", "6c", 0, 0, 0.2437], ["O", "6c", 0, 0, 0.3188], ["O", "18f", 0.0143, 0.3613, 0.8889]], "relaxed_in": "r²SCAN", "starting_structure": "a calculated one from the Alexandria database"}, "ground_state": {"method": "r²SCAN", "program": "dft", "energy_above_hull_meV_per_atom": 29, "magnetic_order": "none"}, "notes_on_the_results": {"notes": ["The bands are r²SCAN's, corrected by a fit to HSE06's own levels at 42 k-points. Near the edges the fit misses a point that is left out of it by about 5 meV, on average.", "The bands have a gap of 4.10 eV, against a gap of 2.91 eV in r²SCAN with spin–orbit coupling.", "Within 0.3 eV of their top, the valence bands have maxima at the zone-boundary point k = (0, 0.5, 1) (3 valleys), at a point near k = (0.67, −0.32, 0.13) (2 valleys, 0.09 eV lower), at the zone-boundary point k = (0, 0, 1.5) (one valley, 0.10 eV lower), at the zone-boundary point k = (0, 0, 1.5) (one valley, 0.12 eV lower) and further off at other points. Here k is in the reciprocal axes of the conventional cell. Valleys with a barrier of under 15 meV between them count as one.", "The highest power factor is sought among the dopings of 10¹⁷ to 10²¹ per cm³ that give the coefficient the carriers' own sign, and leave the Fermi level within 0.5 eV of the gap. At 300, 600 and 900 K it is still rising at one of those limits."]}, "run_times": {"this_property": ["r²SCAN+SOC single point with band energies, 4 runs (12 atoms, 81 k-points): from 6 s (bands at 5 k-points) to 29 s (bands at 141 k-points) on 16 vCPUs (AMD EPYC), summing to 57 s.", "Gaussian-process model of a hybrid's correction to the bands, 3 runs: 1 to 2 s each on 4 vCPUs (AMD EPYC), summing to 5 s.", "HSE06+SOC single point with band energies, 2 runs (12 atoms, 25 k-points, light settings): 54 s (bands at 21 k-points) and 63 s (bands at 16 k-points) on 16 vCPUs (AMD EPYC).", "BoltzTraP2, band interpolation and Boltzmann transport (12 atoms, 12 bands, 160 irreducible k-points): 7 s on 4 vCPUs (AMD EPYC).", "BoltzTraP2, band interpolation and search for valleys (12 atoms, 12 bands, 160 irreducible k-points): 4 s on 4 vCPUs (AMD EPYC).", "Together these used 47 vCPU-minutes."]}}